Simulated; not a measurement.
{"formula": "Ba6Ti5OS15", "space_group": "C222_1", "property": "relaxed structure and formation energy", "method": {"name": "r²SCAN", "program": "dft", "known_error": "On compounds other than oxides and halides in our tests, it missed measured formation enthalpies by 0.06 eV per atom and volumes by 1.6% on average. Its competing phases and elements may have used any of our builds. Put on one zero, their energies agreed within 0.13 meV per atom in nine of ten, but about one magnetic run in fifty ended in another state."}, "notes": ["A learned potential took the relaxation's first steps, and DFT finished it. No distortion of lower symmetry was looked for, except any that an order of spins or orbitals brings, so the crystal may be unstable against one.", "The hull is built from a list of measured and predicted phases of these elements, in the same method. Most of those were relaxed by a learned potential and then loosely by DFT, which in a few left the potential's cell as it was.", "In our tests the cohesive energies of 22 transition metals missed by 0.4 eV per atom on average, and a compound carries its elements' errors in proportion.", "A label such as Ba1 counts that element's sites, in the structure's order.", "Our list of phases has no other structure of this formula, so none was compared."], "values": {"formation_energy_eV_per_atom": -2.101, "energy_above_hull_meV_per_atom": 0, "cohesive_energy_eV_per_atom": 5.17, "band_gap_eV": 0.92, "gap_is_direct": true, "least_direct_gap_eV": 0.92, "density_g_per_cm3": 4.08, "volume_Å3_per_atom": 23.51, "magnetic_order": "none", "dimensions_of_bonding": 3, "is_polar": false, "nearest_neighbours_Å": {"Ti–O": 1.85, "Ti–S": 2.27, "Ba–S": 3.15}, "neighbours": {"Ba1": "11 S at 3.24 to 3.99 Å and 4 Ti at 3.95 to 4.22 Å [1 more S at 4.35 Å]", "Ba2": "10 S at 3.16 to 3.84 Å and 1 O at 3.69 Å", "Ba3": "9 S at 3.15 to 3.43 Å and 1 O at 3.44 Å", "Ti1 and Ti3": "6 S at 2.28 to 2.65 Å and 2 Ti at 3.07 to 3.16 Å [TiS₆ octahedron, uneven bonds, angles 81 to 102°]", "Ti2": "1 O at 1.85 Å and 5 S at 2.27 to 2.73 Å [TiOS₅ octahedron, uneven bonds, angles 78 to 102°]", "O": "2 Ti at 1.85 Å (167° apart) and 4 Ba (2 at 3.44 and 2 at 3.69 Å)", "S1": "2 Ti at 2.46 Å (170° apart) and 4 Ba (2 at 3.22 and 2 at 3.39 Å)", "S2 and S6": "2 Ti at 2.41 to 2.51 Å (78 to 80° apart) and 4 Ba (3 at 3.16 to 3.41 and 1 at 3.84 to 3.99 Å)", "S3 and S5": "2 Ti (1 at 2.28 to 2.32 and 1 at 2.65 to 2.73 Å) (76 to 78° apart) and 4 Ba at 3.21 to 3.74 Å", "S4 and S8": "2 Ti at 2.37 to 2.66 Å (77° apart) and 4 Ba at 3.16 to 3.43 Å", "S7": "1 Ti at 2.27 Å and 4 Ba at 3.15 to 3.49 Å"}, "shortest_distances_of_other_pairs_Å": {"Ba–Ti": 3.84}, "lowest_mixture_of_other_formulas": [{"formula": "BaTiS3", "space_group": "Cc", "share_of_atoms": 0.556, "formation_energy_eV_per_atom": -1.951, "structure_is_from": "Alexandria"}, {"formula": "Ba2TiS4", "space_group": "Pnma", "share_of_atoms": 0.389, "formation_energy_eV_per_atom": -2.123, "structure_is_from": "the Materials Project"}, {"formula": "TiO2", "space_group": "I4_1/amd", "share_of_atoms": 0.056, "formation_energy_eV_per_atom": -3.326, "structure_is_from": "the Materials Project"}], "energy_above_that_mixture_meV_per_atom": -7}, "structure": {"cell": {"a": 6.742, "b": 15.74, "c": 23.926}, "sites": [["Ba", "8c", 0.1954, 0.1444, 0.0172], ["Ba", "8c", 0.2042, 0.3914, 0.836], ["Ba", "8c", 0.2179, 0.0986, 0.8223], ["Ti", "4a", 0.6715, 0, 0], ["Ti", "8c", 0.1915, 0.2431, 0.1955], ["Ti", "8c", 0.2346, 0.3713, 0.0948], ["O", "4b", 0, 0.2562, 0.25], ["S", "4b", 0, 0.7561, 0.25], ["S", "8c", 0.0253, 0.2615, 0.3837], ["S", "8c", 0.0469, 0.2365, 0.6096], ["S", "8c", 0.0509, 0.0139, 0.5726], ["S", "8c", 0.0497, 0.4832, 0.4264], ["S", "8c", 0.1986, 0.347, 0.994], ["S", "8c", 0.2082, 0.0993, 0.1966], ["S", "8c", 0.2125, 0.4118, 0.1911]], "relaxed_in": "r²SCAN", "before_relaxation": {"source": "a calculated one from the Materials Project", "space_group": "C222_1", "cell": {"a": 6.772, "b": 15.817, "c": 24.012}, "sites": [["Ba", "8c", 0.2, 0.1446, 0.0171], ["Ba", "8c", 0.2063, 0.3916, 0.8362], ["Ba", "8c", 0.2197, 0.0992, 0.8221], ["Ti", "4a", 0.6739, 0, 0], ["Ti", "8c", 0.1921, 0.2432, 0.195], ["Ti", "8c", 0.2393, 0.3717, 0.0946], ["O", "4b", 0, 0.2562, 0.25], ["S", "4b", 0, 0.7557, 0.25], ["S", "8c", 0.0229, 0.2619, 0.3843], ["S", "8c", 0.0449, 0.2372, 0.6098], ["S", "8c", 0.0464, 0.0141, 0.5726], ["S", "8c", 0.0464, 0.4826, 0.4264], ["S", "8c", 0.2034, 0.3474, 0.9936], ["S", "8c", 0.2087, 0.0994, 0.1962], ["S", "8c", 0.2147, 0.4117, 0.1908]]}}, "notes_on_the_results": {"notes": ["Through its 11 S, Ba1 shares faces with 7 Ba and 5 Ti, edges with 1 Ba and 1 Ti, and corners with 6 Ba and 5 Ti. Through its 1 O and 10 S, Ba2 shares faces with 8 Ba and 5 Ti, an edge with 1 Ba, and corners with 6 Ba and 4 Ti. Through its 1 O and 9 S, Ba3 shares faces with 6 Ba and 5 Ti, edges with 2 Ba, and corners with 6 Ba and 4 Ti. Through their 6 S, Ti1 and Ti3 each share faces with 6 Ba and 2 Ti, and corners with 6 Ba. Through its 1 O and 5 S, Ti2 shares faces with 6 Ba and 1 Ti, an edge with 1 Ba, and corners with 4 Ba and 2 Ti (Ti–O/S–Ti 167 to 170°).", "The formation energy is relative to bcc Ba, ω-Ti (lower in r²SCAN than its usual form), O₂ molecules and orthorhombic S₈.", "The TiO₂ in the mixture lies 14 meV per atom below its usual form, which is in space group P4_2/mnm (COD 9001681).", "The relaxed crystal is itself among the listed phases, one from the Materials Project, and the Materials Project or the COD lists a sample in its space group.", "No lower state came from starting with parallel or opposed spins.", "The band gap is direct, at Γ.", "At its size, the gap in r²SCAN is typically 20 to 40% too narrow, by our tests, and can be under half the real one."]}, "run_times": {"relaxation_and_ground_state": ["The learned potential PET-MAD, first guess at the structure, which DFT may not use (54 atoms): 11 s on 4 vCPUs (Intel Xeon).", "r²SCAN single point, 5 runs (54 atoms): from 15 s (12 k-points, light settings) to 93 s (72 k-points) on 16 vCPUs (AMD EPYC), summing to 3.8 min.", "r²SCAN relaxation (54 atoms, 20 k-points, 6 steps): 54 s on 16 vCPUs (AMD EPYC).", "r²SCAN single point with band energies, 2 runs (54 atoms, 24 k-points): 38 s (bands at 4 k-points) and 89 s (bands at 40 k-points) on 16 vCPUs (AMD EPYC).", "Together these used 1.8 vCPU-hours."]}}